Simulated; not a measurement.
{"formula": "ScNiRhSn", "space_group": "F-43m", "property": "optical response and colour of a metal", "method": {"name": "r²SCAN", "program": "dft", "known_error": "In our tests on 21 metals, its reflectance near 633 nm missed the measured one by 4 percentage points in the median, but by 19 to 28 in copper, TiN and AuAl₂, and in an earlier test by 38 in VN."}, "notes": ["The spectrum is that of independent particles, without local fields or spin–orbit coupling. The free electrons' damping isn't calculated, but taken as 0.1 eV. The transitions between bands are smeared by 0.1 eV, and their lifetimes, which would smooth peaks and dips, are left out.", "A reflectance is a flat surface's at normal incidence, and the colour is that of its mirror reflection in daylight. They and ε are means over polarisations. The film is free-standing and has that mean ε, and the sunlight is AM1.5G. The sphere is far smaller than the wavelength, and a value for a range is a mean over photon energy.", "These are the figures of the magnetic order that is given, and can change much with that order. The plasma energy and colour can be far off if the moments are false. Its magnetic order, with its orbitals, has less symmetry than the structure, and so adds to any difference between polarisations. Domains, or warmth, would average that part out.", "The lowest plasmon is taken as the first energy at which ε₁ rises through zero with an ε₂ under 2, or under 5 if that zero is sharp. The strongest peak of energy loss can lie far higher. Over 8 eV ε₁ often grazes zero, so the plasmon can be many eV wide, and another zero could have counted. Its energy hasn't been tested against measurement."], "caution": "The crystal's structure or ground state is in some doubt; see the notes after the results.", "structure": {"cell": {"a": 6.326}, "sites": [["Sc", "4a", 0, 0, 0], ["Ni", "4c", 0.25, 0.25, 0.25], ["Rh", "4d", 0.75, 0.75, 0.75], ["Sn", "4b", 0.5, 0.5, 0.5]], "relaxed_in": "r²SCAN", "starting_structure": "a calculated one from the Open Quantum Materials Database"}, "values": {"unscreened_plasma_energy_of_free_electrons_eV": 3.33, "least_unscreened_plasma_energy_over_polarisations_eV": 3.07, "polarisation_of_plasmon_and_onset": "in the direction in which the crystal conducts best", "lowest_plasmon_eV": 14.28, "interband_onset_eV": null, "reflectance_percent": {"450 nm": 45, "550 nm": 45, "633 nm": 43, "650 nm": 43}, "permittivity_at_633_nm": {"ε1": 4.7, "ε2": 14}, "interband_ε2": {"0.5 eV": 76, "0.75 eV": 28, "1 eV": 20, "1.25 eV": 9.8, "1.5 eV": 18, "2 eV": 14, "3 eV": 12, "5 eV": 12}, "colour_CIELAB": {"L*": 72, "a*": -1, "b*": 1, "C*": 1}, "sunlight_absorbed_by_an_opaque_piece_percent": 48, "daylight_through_a_10_nm_film_percent": 30, "absorption_of_a_small_sphere_in_water_um2_per_um3": {"400 to 700 nm": 15, "700 to 1350 nm": 8.1}, "mean_interband_ε2_from_800_to_2500_nm": 24}, "ground_state": {"method": "r²SCAN", "program": "dft", "energy_above_hull_meV_per_atom": 52, "magnetic_order": "antiferromagnetic"}, "notes_on_the_results": {"notes": ["The free electrons' plasma energy is 3.33 eV (3.5 at 45° from b, 3.5 at 35° from a and 3.1 at 55° from c). The plasmon is given for light polarised in the direction in which the crystal conducts best. That polarisation's ε₁ first rises through zero at 1.26 eV, but with an ε₂ of 11 that is too damped to count as a plasmon. The lowest zero that is sharp, or has little loss, is the plasmon at 14.28 eV.", "Up to 8 eV, the mean ε₂ of the transitions between bands has local peaks of 18 at 1.5 eV, 17 at 4.3 eV and 8.2 at 6.5 eV. For light polarised in the direction in which the crystal conducts best, the ε₂ of the transitions between bands is already over 1 at 0.3 eV, the lowest energy that is looked at, so no onset is given. A clear window, in which it stays under 1 just above the plasmon, is looked for only where the plasmon lies under 5 eV.", "Between 0.5 and 5 eV, a small sphere of it in water absorbs with its most prominent peak at 1.24 eV, where its cross-section for each volume is 13 μm² per μm³ and ε is −3.6 + 10i for the polarisation that absorbs most. By 5 eV that cross-section has risen further, to 44. The sphere's plasmon needs ε₁ near −3.5 and a small ε₂.", "The remaining notes are on the crystal's structure and ground state.", "Only some starts reach its moments, and DFT often gives such a metal moments that the real one lacks, so this one's may not be real."]}, "run_times": {"this_property": ["r²SCAN single point with independent-particle optics (8 atoms, 1,728 k-points, 130 bands, k·p interpolation between the k-points, spin-polarised): 2.3 min on 16 vCPUs (AMD EPYC)."]}}